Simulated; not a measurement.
{"formula": "KCuTeSe3", "space_group": "P2_1/m", "property": "electric field gradients and quadrupole couplings", "method": {"name": "r²SCAN+rVV10", "program": "dft", "known_error": "In our tests on 74 crystals, 83 quadrupole couplings of various elements lay typically 10% from the measured ones, and within 25% four times in five, though small ones can be far off."}, "notes": ["The gradients are for atoms at rest. Vzz is the tensor's principal value of largest size. A coupling is the size of eQVzz/h, for the isotope's tabulated quadrupole moment Q (Stone, IAEA, INDC(NDS)-0833, 2021). A site's number counts its element's sites in the structure's order.", "Spin–orbit coupling is left out, which can move the gradients at and beside Te. In our tests it moved some heavy elements' by next to nothing, and Bi's in Bi₂Se₃ by over half.", "The remaining notes are on the crystal's structure and ground state.", "r²SCAN+rVV10 puts Cu's and Ag's filled d levels too high, so such a compound's gap is typically 0.6 to 1.1 eV too narrow, and can close."], "caution": "Some of these results are doubtful; see the notes after them.", "structure": {"cell": {"a": 9.023, "b": 4.042, "c": 9.156, "beta": 107.26}, "sites": [["K", "2e", 0.1973, 0.25, 0.2473], ["Cu", "2e", 0.069, 0.25, 0.5759], ["Te", "2e", 0.6721, 0.25, 0.1588], ["Se", "2e", 0.1183, 0.25, 0.8626], ["Se", "2e", 0.5372, 0.25, 0.822], ["Se", "2e", 0.7879, 0.25, 0.4672]], "relaxed_in": "r²SCAN+rVV10", "starting_structure": "a calculated one from the Alexandria database"}, "values": {"sites": {"K": {"Vzz_1e21_V_per_m2": -1.09, "asymmetry": 0.56, "isotope": "39K", "quadrupole_coupling_size_MHz": 1.58, "highest_NQR_line_MHz": 0.833}, "Cu": {"Vzz_1e21_V_per_m2": -2.28, "asymmetry": 0.24, "Vzz_axis": "along b", "isotope": "63Cu", "quadrupole_coupling_size_MHz": 12.1, "highest_NQR_line_MHz": 6.13}, "Te": {"Vzz_1e21_V_per_m2": -9.22, "asymmetry": 0.72}, "Se1": {"Vzz_1e21_V_per_m2": -19.9, "asymmetry": 0.27}, "Se2": {"Vzz_1e21_V_per_m2": -9.85, "asymmetry": 0.57}, "Se3": {"Vzz_1e21_V_per_m2": 24.2, "asymmetry": 0.09}}}, "ground_state": {"method": "r²SCAN+rVV10", "program": "dft", "energy_above_hull_meV_per_atom": 46, "magnetic_order": "none"}, "notes_on_the_results": {"notes": ["At Cu, a coarser mesh of k-points changes the gradient by 8%.", "By Löwdin's projections, Cu's d orbitals hold 9.82 electrons, and dxy + dx²−y² − (dxz + dyz)/2 − dz² is −0.02, with z along the axis of Vzz. These counts move charge from anions to cations, so they compare only between sites with like neighbours, and to about 0.03 electron. A positive imbalance makes Vzz more positive, but uneven p orbitals, which aren't counted, often outweigh it.", "At K, Te, Se1, Se2 and Se3, a coarser mesh of k-points may change the gradient by up to a quarter, or by 0.04 × 10²¹ V/m² where it is small."]}, "run_times": {"this_property": ["r²SCAN+rVV10 single point with electric field gradients, 2 runs (12 atoms): 31 s (300 k-points) and 37 s (560 k-points) on 16 vCPUs (Intel Xeon).", "r²SCAN+rVV10 single point (12 atoms, 300 k-points): 34 s on 16 vCPUs (Intel Xeon).", "Together these used 27 vCPU-minutes."]}}